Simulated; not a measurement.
{"formula": "NbCoSb", "space_group": "F-43m", "property": "surface energy and work function", "of": {"face": "(1 1 0)", "termination": "NbCoSb, with NbCoSb at 2.10 Å beneath it as cut"}, "method": {"name": "r²SCAN on a slab", "program": "dft"}, "notes": ["Those differ slightly, which adds to the error of any difference between the runs, and can by itself fail a check.", "The cut breaks 16.0 Nb–Sb (2.97 Å), 8.0 Co–Sb (2.58 Å) and 8.0 Nb–Co (2.58 Å) bonds per nm², for the two new faces together.", "The slab is bare and stoichiometric. A learned potential (PET-OMat) chose its cut and starting positions, from which r²SCAN relaxed it.", "The values leave out spin–orbit coupling.", "The remaining notes are on the crystal's structure and ground state.", "r²SCAN puts the magnetic metals Cr, Fe and Co too low in energy beside many of their compounds, so one that has been made can seem unstable, most of all where that element is among its competing phases.", "r²SCAN can give a metal moments that are too large, or that the real one lacks, and can choose the wrong order."], "caution": "Some of these results are doubtful; see the notes after them.", "structure": {"cell": {"a": 5.947}, "sites": [["Nb", "4a", 0, 0, 0], ["Co", "4c", 0.25, 0.25, 0.25], ["Sb", "4b", 0.5, 0.5, 0.5]], "relaxed_in": "r²SCAN", "starting_structure": "a calculated one from the Materials Project", "slab": {"atoms": 15, "thickness_A": 10.5, "surface_cell": {"a": 4.21, "b": 5.95, "gamma": 90.0}}}, "values": {"surface_energy_J_per_m2": null, "work_function_eV": null}, "ground_state": {"method": "r²SCAN", "program": "dft", "energy_above_hull_meV_per_atom": 159, "magnetic_order": "ferromagnetic"}, "notes_on_the_results": {"notes": ["The slab, or the cell that it's set against, may not have kept the crystal's state of spins and orbitals. So its figures are unreliable, and none is given as a value."], "on_the_method": {"known_error": "None applies, since it gives no value."}}, "run_times": {"this_property": ["The learned potential PET-OMat, first guess at the structure, which DFT may not use (3 atoms): 7 s on 4 vCPUs (AMD EPYC).", "The learned potential PET-OMat, screening and relaxations of candidate slabs, 3 runs (at most 96 atoms): from 20 s (1 face) to 59 s (7 faces) on 16 vCPUs, summing to 1.9 min.", "r²SCAN relaxation in a fixed cell, 2 runs (15 atoms, 63 k-points, spin-polarised, cell with vacuum, 5 steps): 2.5 to 3.6 min each on 4 vCPUs (Intel Xeon).", "r²SCAN relaxation in a fixed cell (24 atoms, 49 k-points, spin-polarised, cell with vacuum, 7 steps): 1.7 min on 16 vCPUs (AMD EPYC).", "r²SCAN single point, 3 runs: from 57 s (12 atoms, 169 k-points, spin-polarised, cell with vacuum) to 98 s (15 atoms, 130 k-points, cell with vacuum) on 4 vCPUs, summing to 4.1 min.", "r²SCAN single point, 3 runs (spin-polarised): from 56 s (6 atoms, 2,200 k-points) to 2.4 min (24 atoms, 100 k-points, cell with vacuum) on 16 vCPUs (AMD EPYC), summing to 4.8 min.", "r²SCAN single point (3 atoms, 4,030 k-points, spin-polarised): 14 min on 4 vCPUs (Intel Xeon 6975P-C).", "r²SCAN relaxation in a fixed cell (12 atoms, 81 k-points, spin-polarised, cell with vacuum, 5 steps): 6.0 min on 4 vCPUs (Intel Xeon 6975P-C).", "r²SCAN relaxation in a fixed cell (24 atoms, 49 k-points, spin-polarised, cell with vacuum, 6 steps): 23 min on 16 vCPUs (AMD EPYC).", "Together these used 10 vCPU-hours.", "These runs were for 4 cuts of its faces together."]}}